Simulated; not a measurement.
{"formula": "ZrPdAgAl", "space_group": "F-43m", "property": "band gap", "method": {"name": "HSE06, without phonons or spin–orbit coupling", "program": "dft", "known_error": "In our tests HSE06 closed several narrow gaps, of up to 0.3 eV, and an optical one of 0.75 eV. A zero can also be false where the real crystal has a lower symmetry."}, "values": {"band_gap_eV": 0.0}, "structure": {"cell": {"a": 6.505}, "sites": [["Zr", "4a", 0, 0, 0], ["Pd", "4c", 0.25, 0.25, 0.25], ["Ag", "4d", 0.75, 0.75, 0.75], ["Al", "4b", 0.5, 0.5, 0.5]], "relaxed_in": "r²SCAN", "starting_structure": "a calculated one from the Alexandria database"}, "ground_state": {"method": "r²SCAN", "program": "dft", "energy_above_hull_meV_per_atom": 86, "band_gap_eV": 0.0, "magnetic_order": "none"}, "run_times": {"this_property": ["HSE06 single point with band energies (4 atoms, 6×6×6 k-mesh, bands at 3 k-points): 10 s on 16 vCPUs (AMD EPYC)."]}}